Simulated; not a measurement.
{"formula": "Sr2BN2F", "space_group": "Pnma", "property": "refractive index and optical absorption", "method": {"name": "r²SCAN by independent particles, moved to HSE06's gap, without excitons, local fields, phonons or spin–orbit coupling", "program": "dft", "known_error": "In our tests on 54 crystals with direct gaps over 1.2 eV, it missed the refractive index measured below the gap by 3% on average, while Abbe numbers were about a quarter too high, and absorption near the edge was often only half the measured."}, "notes": ["Local fields, which are strong in a molecule or a molecular ion, would lower the index most along its bonds, and can halve the birefringence.", "The onsets share the error of HSE06's gap. In our tests on 150 semiconductors to which it gave 1 to 4 eV, HSE06 missed the measured gap by 0.3 eV on average, and was up to about 1 eV too narrow in ionic ones.", "The remaining notes are on the crystal's structure and ground state.", "The gap in r²SCAN is typically 20 to 30% too narrow, by our tests."], "structure": {"cell": {"a": 9.866, "b": 3.907, "c": 10.196}, "sites": [["Sr", "4c", 0.0262, 0.25, 0.1617], ["Sr", "4c", 0.1767, 0.25, 0.52], ["B", "4c", 0.2288, 0.25, 0.8276], ["N", "4c", 0.1471, 0.25, 0.9337], ["N", "4c", 0.3172, 0.25, 0.7293], ["F", "4c", 0.4537, 0.25, 0.1005]], "relaxed_in": "r²SCAN", "starting_structure": "a measured one from the Crystallography Open Database"}, "values": {"refractive_index_at_long_wavelengths": 1.85, "electronic_permittivity": 3.42, "refractive_index_at_589_nm": 1.89, "refractive_index_at_589_nm_by_polarisation": {"along a": 1.89, "along b": 1.8, "along c": 1.98}, "birefringence_at_long_wavelengths": 0.16, "birefringence_at_589_nm": 0.184, "abbe_number": 27, "onset_of_direct_absorption_at_1_per_μm_eV": 4.59, "onset_above_band_gap_eV": 0.85, "onset_of_direct_absorption_at_10_per_μm_eV": 4.76, "direct_absorption_at_589_nm_per_μm": 0, "efficiency_of_an_ideal_solar_cell_0.5_μm_thick_by_direct_absorption_percent": 0.0}, "ground_state": {"method": "r²SCAN", "program": "dft", "energy_above_hull_meV_per_atom": 0, "magnetic_order": "none"}, "notes_on_the_results": {"notes": ["Every transition is moved up by 0.69 eV, which makes the least direct gap 3.74 eV, as in HSE06. That is also its band gap.", "The transition across r²SCAN's least direct gap, at Γ, is forbidden or nearly so: its Kane energy 2|p|²/m is under 0.01 eV. The first transition at that point whose mean Kane energy is 1 eV or more lies 2.17 eV higher.", "Direct absorption that is under 1 per μm, but can still matter in a thick piece, begins at the least direct gap of 3.74 eV.", "The polarisations' onsets lie close together: their spread, from where one reaches 1 per μm to where all do, is 0.08 eV.", "Up to 11 eV, the mean ε₂, smoothed, has peaks of 2.6 at 5.6 eV, 3.3 at 6.8 eV, 3.9 at 8.6 eV and 3.3 at 10.2 eV."]}, "run_times": {"this_property": ["HSE06 single point (24 atoms, 12 k-points): 56 s on 16 vCPUs (AMD EPYC).", "r²SCAN single point with independent-particle optics, 2 runs (24 atoms, 40 k-points): 32 s (1 k-point for the optics, 80 empty bands) and 12 min (120 empty bands) on 4 vCPUs (Intel Xeon).", "Together these used 63 vCPU-minutes."]}}